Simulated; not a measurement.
{"reaction": "GeH2I2 → GeHI2 + H", "what": "Loss of H from diiodogermane as a radical, in the gas", "about": "Each species is calculated as one uncharged molecule in vacuum, in its lowest form found, whatever its form in a real solid, liquid or vapour. Molecules are chosen to fill series, and some have never been made.", "series": ["Loss of H from MH2I2 as a radical, in the gas", "Loss of H from GeH2Z2 as a radical, in the gas", "Loss of H from GeHₙI₄₋ₙ as a radical, in the gas"], "method": {"program": "The DFT code, in Gaussian basis sets, with all electrons and scalar relativity (X2C).", "structures": "Shapes, conformers and spins were searched with the learned potential OrbMol-v2. The lowest few of each spin were then relaxed in PBE0-D3(BJ), which also gave the harmonic vibrations. That used x2c-TZVPPall on C and H, and the energies' basis on other atoms.", "energies": "Single points on those structures, each with a search for lower electronic states, in x2c-TZVPPall (quadruple zeta from K on) with added diffuse functions, and with no counterpoise correction. Open shells are unrestricted, and so is a singlet where that lowers it. Each species has the spin that is lowest in ωB97M-V, which is the main method. ωB97M(2) is a double hybrid.", "CCSD(T)": "On restricted Hartree–Fock orbitals, in x2c-TZVPPall, plus MP2's change on going to x2c-QZVPPall with added diffuse functions. Hf to Hg instead have cc-pwCVTZ-PP and cc-pwCVQZ-PP, with core potentials. The valence is correlated, with any shells just under it, and the rest is frozen. It isn't extrapolated to a complete basis.", "thermal_terms": "An ideal gas at 1 bar, of rigid rotors with PBE0-D3(BJ)'s unscaled harmonic vibrations. The entropy of modes under about 100 cm⁻¹ is damped by Grimme's formula. Only one conformer counts, so entropies and free energies of floppy molecules are rough. All the methods share these terms, and the spin–orbit shift.", "charges_and_bond_orders": "Intrinsic charges and spin populations come from the DFT code's own form of intrinsic atomic orbitals, and bond orders are Wiberg–Mayer indices in similar orbitals.", "spin_orbit_coupling": "Its shift is that of self-consistent two-component PBE0, in a triple-zeta basis with spin–orbit core potentials on heavy atoms. A light degenerate radical has its first-order lowering instead, and a free F, Cl or Br atom has its hydride's shift plus that lowering (an atom's from the DFT code's built-in PBE atom)."}, "check_against_measurements": "On 36 measured main-group bond enthalpies (nearly all to H, halogens or alkyls, and none of them to Ga or In), ωB97M-V is off by a mean of 10 kJ/mol (3.1%), and passes the marks that were set beforehand. Its changes between like molecules are 18% off, and 40 of the 40 clear ones have the right sign. The other methods' mean errors are PBE0-D3(BJ) 4.7% on 39, r²SCAN-D4 5.4% on 39, ωB97M(2) 3.3%, CCSD(T) 3.3% on 38. Cases that the two ωB97M functionals were probably fitted to don't count for those.", "check_of_the_search": "Of 139 random reactions that were searched again, with 2.5 times the effort and other random starts, 0 of 263 species and 2 of 32 saddles came out over 4 kJ/mol lower. The largest fall in a barrier was 41 kJ/mol (13%). The reaction enthalpies moved by a mean of 0.1 kJ/mol (0.04%). That leaves out 1 whose repeat hadn't ended.", "products_less_reactants": {"enthalpy_at_298_K_kJ_per_mol": {"ωB97M-V": 316.5, "PBE0-D3(BJ)": 303.5, "r²SCAN-D4": 302.2, "ωB97M(2)": 323.7, "CCSD(T)": 324.5}, "agreement": "The 5 values agree on its sign. They span 22 kJ/mol, or 7% of ωB97M-V's.", "its_parts_kJ_per_mol": {"ωB97M-V electronic energy": 335.8, "spin–orbit shift": -1.8, "PBE0-D3(BJ) zero-point energy": -23.2, "heating to 298 K": 5.7}, "PBE0-D3(BJ)_entropy_at_298_K_J_per_mol_K": 124, "ωB97M-V_Gibbs_energy_at_1_bar_kJ_per_mol": {"298 K": 279, "500 K": 254, "700 K": 227}, "D3(BJ)_dispersion's_part_of_PBE0's_value_kJ_per_mol": 1.6}, "the_broken_bond_in_PBE0-D3(BJ)": {"ligand": "H", "distances_Å": {"Ge–H": 1.522}, "bond_order": 0.92, "relaxed_force_constant_N_per_m": 275, "ligand's_intrinsic_charge_e": -0.06, "ligand's_Bader_charge_e": -0.29, "electronic_energy_to_part_the_unrelaxed_fragments_kJ_per_mol": 323, "their_relaxation_afterwards_kJ_per_mol": {"the rest": -1, "the ligand": 0}}, "ceilings_on_the_rate": {"method": "A rough ceiling, as no path was searched: the equilibrium constant, times the rate at which the two products would rejoin if every collision of hard spheres 5 Å across did so, and at most kT/h. A barrier to rejoining, a change of spin or the need to line up makes the real rate lower, perhaps by powers of ten. It's the forward rate alone, in the high-pressure limit, so a small molecule at a reactor's pressure can be far slower, and a surface far faster. The rates aren't checked against measurements, and an error of 10 kJ/mol changes one 8-fold at 300 °C. The methods share their entropies, whose error can be tenfold too, and isn't in the spread.", "200 °C": {"log10_of_the_rate_per_s": {"ωB97M-V": -17.8, "PBE0-D3(BJ)": -16.4, "r²SCAN-D4": -16.2, "ωB97M(2)": -18.6, "CCSD(T)": -18.7}, "spread_across_methods_in_powers_of_ten": 2.5, "in_ωB97M-V": {"set_by": "the products' parting", "ΔH_kJ_per_mol": 319, "log10_of_the_prefactor_of_exp(−ΔH/RT)_per_s": 17.4}}, "300 °C": {"log10_of_the_rate_per_s": {"ωB97M-V": -11.7, "PBE0-D3(BJ)": -10.5, "r²SCAN-D4": -10.4, "ωB97M(2)": -12.4, "CCSD(T)": -12.4}, "spread_across_methods_in_powers_of_ten": 2.0, "in_ωB97M-V": {"set_by": "the products' parting", "ΔH_kJ_per_mol": 320, "log10_of_the_prefactor_of_exp(−ΔH/RT)_per_s": 17.4}}, "400 °C": {"log10_of_the_rate_per_s": {"ωB97M-V": -7.4, "PBE0-D3(BJ)": -6.4, "r²SCAN-D4": -6.3, "ωB97M(2)": -8.0, "CCSD(T)": -8.0}, "spread_across_methods_in_powers_of_ten": 1.7, "in_ωB97M-V": {"set_by": "the products' parting", "ΔH_kJ_per_mol": 320, "log10_of_the_prefactor_of_exp(−ΔH/RT)_per_s": 17.4}}}, "species": [{"species": "GeH2I2", "name": "diiodogermane", "formula": "H2GeI2", "spin": "singlet", "starts_relaxed": {"by the learned potential": 16, "by DFT, until clearly higher": 3}, "in_PBE0-D3(BJ)": {"bonds_to_the_centre": [{"ligand": "H", "count": 2, "distances_Å": {"Ge–H": 1.522}, "bond_order": 0.92, "relaxed_force_constant_N_per_m": 275, "ligand's_intrinsic_charge_e": -0.06}, {"ligand": "I", "count": 2, "distances_Å": {"Ge–I": 2.504}, "bond_order": 0.98, "relaxed_force_constant_N_per_m": 172, "ligand's_intrinsic_charge_e": -0.15}], "angles_degrees": {"H–Ge–H": [114], "H–Ge–I": [108], "I–Ge–I": [110]}, "centre's_charge_e": {"intrinsic": 0.41, "Bader": 1.26}, "dipole_moment_D": 1.32, "highest_filled_level_eV": -7.67, "orbital_gap_eV": 5.62, "zero_point_energy_kJ_per_mol": 45.1, "entropy_at_298_K_J_per_mol_K": 338, "strongest_harmonic_infrared_bands_[cm⁻¹,km/mol]": [[266, 46], [720, 218], [844, 91], [2161, 56], [2180, 49]], "atoms_Å": "Ge 0.000 0.000 0.000; H -0.036 1.115 -1.035; H -0.898 0.249 1.204; I 2.355 -0.222 0.821; I -0.742 -2.120 -1.107"}}, {"species": "GeHI2", "name": "hydridodiiodogermanium", "formula": "HGeI2", "spin": "doublet", "⟨S²⟩_in_ωB97M-V": 0.756, "starts_relaxed": {"by the learned potential": 16, "by DFT, until clearly higher": 3}, "in_PBE0-D3(BJ)": {"bonds_to_the_centre": [{"ligand": "H", "count": 1, "distances_Å": {"Ge–H": 1.551}, "bond_order": 0.91, "relaxed_force_constant_N_per_m": 234, "ligand's_intrinsic_charge_e": -0.05}, {"ligand": "I", "count": 2, "distances_Å": {"Ge–I": 2.52}, "bond_order": 1.07, "relaxed_force_constant_N_per_m": 157, "ligand's_intrinsic_charge_e": -0.11}], "angles_degrees": {"H–Ge–I": [107], "I–Ge–I": [111]}, "centre's_charge_e": {"intrinsic": 0.27, "Bader": 0.9}, "centre's_intrinsic_spin_population": 0.62, "dipole_moment_D": 1.07, "highest_filled_level_eV": -6.69, "orbital_gap_eV": 2.62, "zero_point_energy_kJ_per_mol": 21.9, "entropy_at_298_K_J_per_mol_K": 348, "strongest_harmonic_infrared_bands_[cm⁻¹,km/mol]": [[221, 6], [258, 46], [502, 1], [612, 58], [2000, 74]], "atoms_Å": "Ge 0.000 0.000 0.000; H 1.156 -0.823 -0.628; I 0.807 2.382 0.159; I -0.428 -0.974 2.284"}}, {"species": "H", "name": "hydrogen atom", "formula": "H", "smiles": "[H]", "spin": "doublet", "⟨S²⟩_in_ωB97M-V": 0.75}], "run_times": ["search over shapes, conformers and spins, with the learned potential OrbMol-v2, 2 runs (4 to 5 atoms): 12 to 17 s each on 4 vCPUs (AMD EPYC).", "PBE0-D3(BJ) relaxations and vibrations, in the DFT code, 3 runs (1 to 5 atoms): 4 to 406 s each on 4 vCPUs (AMD EPYC, Intel Xeon).", "single points in four functionals, with PBE0's charges and bond orders, in the DFT code, 3 runs (1 to 5 atoms): 7 to 101 s each on 4 vCPUs (AMD EPYC, Intel Xeon).", "PBE0 single points without and with spin–orbit coupling, in the DFT code, 3 runs (1 to 5 atoms): 3 to 27 s each on 4 vCPUs (AMD EPYC).", "CCSD(T) in a triple-zeta basis, and MP2 in a quadruple-zeta one, in the DFT code, 2 runs (4 to 5 atoms): 32 to 90 s each on 8 vCPUs (AMD EPYC).", "CCSD(T) in a triple-zeta basis, and MP2 in a quadruple-zeta one, in the DFT code (1 atoms): 2 s on 4 vCPUs (AMD EPYC).", "PBE0-D3(BJ) single points of the two unrelaxed fragments, in the DFT code (4 atoms): 11 s on 4 vCPUs (AMD EPYC)."]}